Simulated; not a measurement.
{"material": "Ti₃SiC₂ on GaAs(001)", "family": "semiconductors under one contact", "design": {"semiconductor": "GaAs", "face": "(001)", "contact": "Ti3SiC2"}, "name": "Ti₃SiC₂ on GaAs(001)", "semiconductor": "GaAs", "semiconductor_face": "(001)", "contact": "Ti3SiC2", "contact_structure": "MAX phase", "contact_space_group": "P6_3/mmc", "spin": "none, so any magnetic order is left out", "terminating_element": null, "segregated_element": null, "method": "Periodic cells of alternating semiconductor and contact, each with two interfaces and its own orientation of the contact, which takes the strain. The learned potential PET-MAD chose each cell's endings and arrangement. Our DFT code then relaxed all but the semiconductor's middle in r²SCAN (PAW, 480 eV). A barrier joins r²SCAN's Fermi level to the bulk's HSE06 band edges through the electrostatic potential in that middle, with spin–orbit coupling in the valence edge. It and the interface energy are means of the cell's two interfaces. The interface energy is against the bulk semiconductor and the strained contact, whose strain energy is the learned potential's, at the chemical potentials given, which are in the middle of any range that is left free, and against the pure element for any added atoms. That with no reservoir has each cell at the potentials that favour it least, of those that the two crystals allow. A relaxation has settled once its forces are under 0.12 eV/Å and the next step promises under 0.03 eV, or once they are under 0.35 eV/Å and two steps have gained under 0.03 eV.", "check_against_measurements": {"summary": "The calculated electron barriers were compared with 84 published values, for cleanly laid metals and a few silicides on 16 semiconductors, and their difference between two semiconductors under one contact was 0.42 eV off (root mean square), or 0.38 eV without two partly finished cases. Diamond, SiC, GaN and ZnO were then set aside, as their barriers had been 0.6 to 1.2 eV off in separate checks of changing the contact, and on the other eleven it was 0.30 eV off, against 0.58 eV for predicting none, with barriers that were 0.16 eV too low on average, and nearly 0.4 eV on ZnS, ZnTe and CdTe. The difference between two contacts on one III–V crystal was worse than predicting none, and so was that between two nitrides or other such compounds on Si or Ge. On Ge, counting a later comparison, six of the seven contacts that were calculated under 0.35 eV measure 0.49 to 0.60. The ordered alloys, InAs, GaSb, AlSb, AlP, BP, BAs, BeTe, CdSe, the polar faces of CdS, compound contacts on any of these but Si and Ge, hole barriers, interface energies and the effect of changing the face are unchecked.", "properties": {"electron barrier": {"bar": "missed, with an error in a change of 0.42 eV, against a bar of 0.40 and 1.50 for predicting no change, once two partly finished cases are counted", "least_change_taken_as_resolved": "0.45 eV"}}, "failed": {"a barrier's change between two contacts on one III–V crystal": "an error in a change of 0.22 eV, against a bar of 0.40 and 0.17 for predicting no change", "a barrier's change between two nitrides or other such compounds on Si or Ge": "an error in a change of 0.36 eV, against a bar of 0.40 and 0.26 for predicting no change"}}, "notes": ["arsenic's chemical potential is against its layers as r²SCAN relaxed them, which lie much further apart than in grey arsenic", "every interface is clean and at 0 K; the search lets the outer 3 to 4 Å of each crystal mix, which for a reactive metal can take up most or all of the contact, as that may be only 11 Å thick", "the search is short and can miss the lowest arrangement, and the barriers have no image lowering or band bending", "the k-mesh is shifted to leave out the zone's centre, so states at a band's very edge aren't sampled; a negative barrier means that the Fermi level lies in the band, and its size is rough", "VASP supplied the band edges' small steps from the k-mesh to the true extrema, and the spin–orbit shift"], "caution": "Some of these results are doubtful; see the notes after them.", "electron_barrier_eV": 0.38, "hole_barrier_eV": 0.84, "hse06_band_gap_eV": 1.23, "interface_energy_J_per_m2": -0.63, "interface_energy_with_no_reservoir_J_per_m2": 1.51, "values_are": "means over the cells", "cells_without_a_result": 0, "barrier_standard_error_eV": 0.1, "barrier_standard_error_is": "from the 0.14 eV by which such a contact's cells usually scatter", "chemical_potentials_against_the_elements_eV": {"Ga": -0.45, "As": -0.45, "Ti": -0.65, "Si": -1.95, "C": -0.97}, "cells": [{"contact_face": "(0001)", "contact_strains_percent": [2.8, -4.0], "area_angstrom2": 96.5, "formula": "C48As55Ga48Si12Ti73", "electron_barrier_eV": 0.43, "hole_barrier_eV": 0.8, "interface_energy_J_per_m2": -0.57, "rough_electron_barriers_at_the_semiconductors_upper_and_lower_faces_from_the_field_in_its_middle_eV": [0.32, 0.53], "k_mesh": [4, 4, 1], "largest_force_eV_per_angstrom": 0.104, "relaxation_settled": true, "thickest_mixed_layer_angstrom": 0.8, "contact_atoms": 133, "contact_atoms_over_3.6_angstrom_from_the_semiconductors": 87, "structure_from_the_learned_potential": {"lattice_angstrom": [[4.01, 8.019, 0.0], [-8.019, 8.019, 0.0], [3.393, 1.393, 40.519]], "species": ["Ti", "Ti", "Ti", "Ti", "Ti", "Ti", "Ti", "Ti", "Ti", "Ti", "Ti", "Ti", "C", "C", "C", "C", "C", "C", "C", "C", "C", "C", "C", "C", "Ti", "Ti", "Ti", "Ti", "Ti", "Ti", "Ti", "Ti", "Ti", "Ti", "Ti", "Ti", "As", "As", "As", "As", "As", "As", "Ga", "Ga", "Ti", "Ga", "Ga", "Ga", "Ga", "As", "As", "As", "As", "As", "As", "Ga", "Ga", "Ga", "Ga", "Ga", "Ga", "As", "As", "As", "As", "As", "As", "Ga", "Ga", "Ga", "Ga", "Ga", "Ga", "As", "As", "As", "As", "As", "As", "Ga", "Ga", "Ga", "Ga", "Ga", "Ga", "As", "As", "As", "As", "As", "As", "Ga", "Ga", "Ga", "Ga", "Ga", "Ga", "As", "As", "As", "As", "As", "As", "Ga", "Ga", "Ga", "Ga", "Ga", "Ga", "As", "As", "As", "As", "As", "As", "Ga", "Ga", "Ga", "Ga", "Ga", "Ga", "As", "As", "As", "As", "As", "As", "Ga", "Ga", "Ga", "Ga", "Ga", "Ga", "As", "As", "As", "As", "As", "As", "As", "Ti", "Ti", "Ti", "Ti", "Ti", "Ti", "Ti", "Ti", "Ti", "Ti", "Ti", "Ti", "C", "C", "C", "C", "C", "C", "C", "C", "C", "C", "C", "C", "Ti", "Ti", "Ti", "Ti", "Ti", "Ti", "Ti", "Ti", "Ti", "Ti", "Ti", "Ti", "C", "C", "C", "C", "C", "C", "C", "C", "C", "C", "C", "C", "Ti", "Ti", "Ti", "Ti", "Ti", "Ti", "Ti", "Ti", "Ti", "Ti", "Ti", "Ti", "Si", "Si", "Si", "Si", "Si", "Si", "Si", "Si", "Si", "Si", "Si", "Si", "Ti", "Ti", "Ti", "Ti", "Ti", "Ti", "Ti", "Ti", "Ti", "Ti", "Ti", "Ti", "C", "C", "C", "C", "C", "C", "C", "C", "C", "C", "C", "C"], "cartesian_positions_angstrom": [[-1.348, 4.082, -15.784], [-0.001, 6.759, -15.779], [-0.34, 12.133, -15.783], [3.003, 6.774, -15.769], [-3.327, 12.115, -15.768], [1.671, 4.08, -15.765], [-1.659, 9.44, -15.764], [1.336, 9.429, -15.766], [-3.001, 6.774, -15.76], [0.334, 1.422, -15.754], [-6.012, 6.786, -15.757], [-4.658, 9.442, -15.75], [-2.824, 3.199, -14.529], [-4.472, 5.897, -14.497], [-1.771, 11.266, -14.491], [-3.474, 13.918, -14.481], [-1.472, 5.838, -14.468], [0.21, 3.174, -14.464], [-4.767, 11.214, -14.451], [1.541, 5.852, -14.439], [-3.077, 8.551, -14.428], [2.887, 8.545, -14.416], [-6.122, 8.552, -14.412], [-0.09, 8.522, -14.415], [-4.893, 12.992, -13.42], [0.034, 4.946, -13.416], [-0.277, 10.342, -13.406], [-1.289, 2.324, -13.376], [1.41, 7.589, -13.373], [-2.98, 4.944, -13.372], [-1.53, 7.578, -13.363], [-1.927, 13.049, -13.358], [-3.181, 10.345, -13.352], [-6.225, 10.299, -13.348], [-4.545, 7.696, -13.338], [-7.625, 7.693, -13.327], [-4.549, 9.665, -11.41], [0.082, 6.482, -11.363], [-4.48, 6.086, -11.366], [0.115, 1.718, -11.365], [-3.047, 3.173, -11.361], [-4.006, 14.084, -11.324], [-1.635, 11.38, -11.105], [-2.255, 8.662, -11.059], [-2.143, 5.776, -10.484], [2.037, 6.076, -9.913], [-1.726, 2.022, -9.705], [-6.158, 10.004, -9.696], [-2.202, 14.098, -9.637], [-2.105, 7.738, -8.723], [-1.947, 11.917, -8.633], [-1.819, 4.124, -8.497], [1.972, 4.071, -8.493], [1.982, 8.01, -8.445], [-6.099, 8.055, -8.298], [-0.129, 8.045, -7.198], [-3.929, 3.998, -7.181], [-3.974, 11.957, -7.174], [-3.962, 7.99, -7.116], [0.031, 4.089, -6.976], [3.929, 8.015, -6.941], [-0.006, 2.041, -5.626], [-0.003, 6.104, -5.651], [-0.02, 10.025, -5.727], [-4.0, 5.983, -5.7], [-3.992, 9.998, -5.695], [-4.006, 13.958, -5.676], [-6.015, 6.015, -4.253], [-6.015, 10.024, -4.253], [2.005, 6.015, -4.253], [-2.005, 2.005, -4.253], [-2.005, 6.015, -4.253], [-2.005, 10.024, -4.253], [-6.015, 8.019, -2.835], [2.005, 4.01, -2.835], [2.005, 8.019, -2.835], [-2.005, 4.01, -2.835], [-2.005, 8.019, -2.835], [-2.005, 12.029, -2.835], [-4.01, 4.01, -1.418], [-4.01, 8.019, -1.418], [-4.01, 12.029, -1.418], [0.0, 0.0, -1.418], [0.0, 4.01, -1.418], [0.0, 8.019, -1.418], [-4.01, 6.015, 0.0], [-4.01, 10.024, 0.0], [-4.01, 14.034, 0.0], [0.0, 2.005, 0.0], [0.0, 6.015, 0.0], [0.0, 10.024, 0.0], [-2.005, 2.005, 1.418], [-2.005, 6.015, 1.418], [-2.005, 10.024, 1.418], [-6.015, 6.015, 1.418], [-6.015, 10.024, 1.418], [2.005, 6.015, 1.418], [-2.005, 4.01, 2.835], [-2.005, 8.019, 2.835], [-2.005, 12.029, 2.835], [-6.015, 8.019, 2.835], [2.005, 4.01, 2.835], [2.005, 8.019, 2.835], [0.0, 0.0, 4.253], [0.0, 4.01, 4.253], [0.0, 8.019, 4.253], [-4.01, 4.01, 4.253], [-4.01, 8.019, 4.253], [-4.01, 12.029, 4.253], [-0.015, 1.993, 5.685], [-0.002, 6.025, 5.698], [0.016, 10.002, 5.665], [-4.013, 6.025, 5.671], [-4.017, 10.029, 5.654], [-4.006, 14.042, 5.7], [-2.003, 10.021, 7.031], [-6.013, 10.076, 7.068], [-2.027, 6.019, 7.103], [-5.994, 6.051, 7.112], [2.005, 6.032, 7.122], [1.993, 9.942, 7.122], [-1.94, 12.002, 8.448], [-2.054, 3.96, 8.459], [1.989, 4.028, 8.525], [-5.98, 8.102, 8.525], [-2.063, 8.065, 8.516], [2.006, 7.968, 8.658], [-3.923, 12.1, 9.815], [-0.1, 4.006, 9.883], [0.01, 11.956, 9.929], [-0.111, 7.992, 9.956], [-7.92, 8.075, 9.997], [-4.021, 8.109, 10.005], [-3.323, 14.021, 11.356], [-0.733, 5.943, 11.368], [-4.042, 5.963, 11.382], [-4.038, 10.273, 11.415], [0.113, 9.95, 11.435], [-0.043, 2.108, 11.462], [2.018, 5.583, 11.554], [-5.877, 11.667, 13.377], [0.134, 11.729, 13.415], [1.826, 9.129, 13.426], [-2.908, 11.706, 13.432], [-0.827, 3.707, 13.451], [-2.479, 6.348, 13.454], [-5.56, 6.341, 13.467], [-1.184, 9.068, 13.49], [-4.203, 9.022, 13.531], [0.537, 6.374, 13.544], [-7.236, 9.022, 13.556], [-4.562, 14.378, 13.559], [-2.394, 4.592, 14.493], [-1.406, 12.599, 14.495], [-4.417, 12.576, 14.529], [0.617, 4.58, 14.542], [-5.747, 9.917, 14.545], [-2.744, 9.95, 14.544], [-4.062, 7.236, 14.552], [-1.051, 7.291, 14.563], [0.268, 9.964, 14.565], [1.951, 7.336, 14.592], [-0.731, 1.943, 14.594], [-7.078, 7.254, 14.606], [-3.953, 5.482, 15.84], [-2.281, 2.837, 15.848], [-1.287, 10.853, 15.846], [0.73, 2.831, 15.866], [-4.296, 10.84, 15.862], [0.398, 8.185, 15.866], [-0.946, 5.487, 15.863], [-2.953, 13.489, 15.866], [-2.615, 8.157, 15.864], [2.06, 5.476, 15.88], [-5.621, 8.147, 15.881], [3.391, 8.177, 15.896], [-1.164, 9.064, 17.159], [0.507, 6.386, 17.163], [-5.838, 11.73, 17.166], [-4.167, 9.052, 17.163], [-2.499, 6.38, 17.15], [-0.826, 3.716, 17.162], [-7.172, 9.059, 17.177], [-5.504, 6.373, 17.156], [0.173, 11.733, 17.152], [1.844, 9.071, 17.173], [-4.504, 14.398, 17.17], [-2.835, 11.724, 17.158], [-1.039, 7.286, 18.266], [0.633, 4.614, 18.276], [-5.71, 9.954, 18.276], [-4.044, 7.277, 18.268], [-2.376, 4.612, 18.264], [-0.702, 1.944, 18.279], [-7.051, 7.278, 18.276], [-1.371, 12.625, 18.263], [0.296, 9.964, 18.269], [1.968, 7.285, 18.276], [-4.377, 12.627, 18.277], [-2.707, 9.954, 18.266], [-2.563, 8.198, 20.308], [-0.896, 5.527, 20.306], [0.792, 2.848, 20.31], [-5.56, 8.187, 20.309], [-3.902, 5.515, 20.308], [-2.233, 2.857, 20.309], [3.462, 8.194, 20.31], [-2.88, 13.527, 20.311], [-1.224, 10.871, 20.312], [0.446, 8.204, 20.308], [2.126, 5.518, 20.31], [-4.216, 10.86, 20.313], [-1.044, 7.289, 22.338], [0.626, 4.607, 22.334], [-5.721, 9.95, 22.344], [-4.054, 7.283, 22.345], [-2.38, 4.611, 22.343], [-0.709, 1.935, 22.34], [-7.057, 7.274, 22.343], [-1.376, 12.626, 22.354], [0.296, 9.958, 22.347], [1.966, 7.282, 22.338], [-4.382, 12.62, 22.343], [-2.711, 9.955, 22.353], [-1.162, 9.062, 23.461], [0.504, 6.388, 23.439], [-5.846, 11.719, 23.451], [-4.175, 9.056, 23.461], [-2.507, 6.394, 23.445], [-0.832, 3.708, 23.444], [-7.184, 9.049, 23.454], [-5.512, 6.382, 23.458], [0.175, 11.727, 23.462], [1.844, 9.056, 23.455], [-4.507, 14.394, 23.451], [-2.833, 11.722, 23.468]]}, "structure_relaxed_in_r2scan": {"lattice_angstrom": [[4.01, 8.019, 0.0], [-8.019, 8.019, 0.0], [3.401, 1.4, 40.468]], "species": ["Ti", "Ti", "Ti", "Ti", "Ti", "Ti", "Ti", "Ti", "Ti", "Ti", "Ti", "Ti", "C", "C", "C", "C", "C", "C", "C", "C", "C", "C", "C", "C", "Ti", "Ti", "Ti", "Ti", "Ti", "Ti", "Ti", "Ti", "Ti", "Ti", "Ti", "Ti", "As", "As", "As", "As", "As", "As", "Ga", "Ga", "Ti", "Ga", "Ga", "Ga", "Ga", "As", "As", "As", "As", "As", "As", "Ga", "Ga", "Ga", "Ga", "Ga", "Ga", "As", "As", "As", "As", "As", "As", "Ga", "Ga", "Ga", "Ga", "Ga", "Ga", "As", "As", "As", "As", "As", "As", "Ga", "Ga", "Ga", "Ga", "Ga", "Ga", "As", "As", "As", "As", "As", "As", "Ga", "Ga", "Ga", "Ga", "Ga", "Ga", "As", "As", "As", "As", "As", "As", "Ga", "Ga", "Ga", "Ga", "Ga", "Ga", "As", "As", "As", "As", "As", "As", "Ga", "Ga", "Ga", "Ga", "Ga", "Ga", "As", "As", "As", "As", "As", "As", "Ga", "Ga", "Ga", "Ga", "Ga", "Ga", "As", "As", "As", "As", "As", "As", "As", "Ti", "Ti", "Ti", "Ti", "Ti", "Ti", "Ti", "Ti", "Ti", "Ti", "Ti", "Ti", "C", "C", "C", "C", "C", "C", "C", "C", "C", "C", "C", "C", "Ti", "Ti", "Ti", "Ti", "Ti", "Ti", "Ti", "Ti", "Ti", "Ti", "Ti", "Ti", "C", "C", "C", "C", "C", "C", "C", "C", "C", "C", "C", "C", "Ti", "Ti", "Ti", "Ti", "Ti", "Ti", "Ti", "Ti", "Ti", "Ti", "Ti", "Ti", "Si", "Si", "Si", "Si", "Si", "Si", "Si", "Si", "Si", "Si", "Si", "Si", "Ti", "Ti", "Ti", "Ti", "Ti", "Ti", "Ti", "Ti", "Ti", "Ti", "Ti", "Ti", "C", "C", "C", "C", "C", "C", "C", "C", "C", "C", "C", "C"], "cartesian_positions_angstrom": [[-1.35, 4.082, -15.758], [-0.005, 6.752, -15.752], [-0.338, 12.12, -15.756], [3.008, 6.761, -15.737], [-3.339, 12.12, -15.736], [1.669, 4.08, -15.727], [-1.669, 9.434, -15.753], [1.325, 9.433, -15.742], [-3.011, 6.766, -15.74], [0.33, 1.422, -15.726], [-6.016, 6.779, -15.73], [-4.667, 9.439, -15.729], [-2.828, 3.19, -14.506], [-4.476, 5.888, -14.471], [-1.77, 11.248, -14.472], [-3.474, 13.903, -14.439], [-1.461, 5.838, -14.461], [0.2, 3.184, -14.442], [-4.77, 11.215, -14.429], [1.549, 5.868, -14.404], [-3.086, 8.553, -14.419], [2.896, 8.554, -14.398], [-6.118, 8.565, -14.388], [-0.097, 8.524, -14.398], [-4.894, 12.977, -13.365], [0.046, 4.961, -13.383], [-0.266, 10.333, -13.38], [-1.277, 2.333, -13.367], [1.423, 7.605, -13.342], [-2.955, 4.947, -13.373], [-1.527, 7.568, -13.349], [-1.911, 13.025, -13.348], [-3.187, 10.33, -13.35], [-6.227, 10.31, -13.332], [-4.539, 7.68, -13.34], [-7.62, 7.683, -13.329], [-4.541, 9.656, -11.399], [0.087, 6.554, -11.367], [-4.512, 6.082, -11.366], [0.099, 1.601, -11.364], [-3.035, 3.186, -11.353], [-4.032, 14.112, -11.283], [-1.668, 11.344, -11.123], [-2.187, 8.682, -11.058], [-2.162, 5.727, -10.589], [1.987, 6.078, -9.904], [-1.712, 2.037, -9.693], [-6.157, 10.009, -9.707], [-2.208, 14.121, -9.625], [-2.094, 7.756, -8.745], [-1.966, 11.929, -8.638], [-1.831, 4.134, -8.475], [1.959, 4.07, -8.481], [1.984, 8.018, -8.426], [-6.095, 8.076, -8.281], [-0.142, 8.044, -7.209], [-3.944, 4.0, -7.183], [-3.97, 11.96, -7.168], [-3.942, 7.995, -7.132], [0.022, 4.096, -6.968], [3.926, 8.019, -6.935], [-0.004, 2.046, -5.618], [0.001, 6.113, -5.642], [-0.019, 10.025, -5.72], [-4.002, 5.99, -5.697], [-3.998, 9.999, -5.688], [-4.009, 13.96, -5.668], [-6.015, 6.015, -4.253], [-6.015, 10.024, -4.253], [2.005, 6.015, -4.253], [-2.005, 2.005, -4.253], [-2.005, 6.015, -4.253], [-2.005, 10.024, -4.253], [-6.015, 8.019, -2.835], [2.005, 4.01, -2.835], [2.005, 8.019, -2.835], [-2.005, 4.01, -2.835], [-2.005, 8.019, -2.835], [-2.005, 12.029, -2.835], [-4.01, 4.01, -1.418], [-4.01, 8.019, -1.418], [-4.01, 12.029, -1.418], [0.0, 0.0, -1.418], [0.0, 4.01, -1.418], [0.0, 8.019, -1.418], [-4.01, 6.015, 0.0], [-4.01, 10.024, 0.0], [-4.01, 14.034, 0.0], [0.0, 2.005, 0.0], [0.0, 6.015, 0.0], [0.0, 10.024, 0.0], [-2.005, 2.005, 1.418], [-2.005, 6.015, 1.418], [-2.005, 10.024, 1.418], [-6.015, 6.015, 1.418], [-6.015, 10.024, 1.418], [2.005, 6.015, 1.418], [-2.005, 4.01, 2.835], [-2.005, 8.019, 2.835], [-2.005, 12.029, 2.835], [-6.015, 8.019, 2.835], [2.005, 4.01, 2.835], [2.005, 8.019, 2.835], [0.0, 0.0, 4.253], [0.0, 4.01, 4.253], [0.0, 8.019, 4.253], [-4.01, 4.01, 4.253], [-4.01, 8.019, 4.253], [-4.01, 12.029, 4.253], [-0.014, 1.991, 5.685], [-0.009, 6.025, 5.69], [0.013, 10.002, 5.666], [-4.012, 6.024, 5.667], [-4.015, 10.029, 5.652], [-4.002, 14.04, 5.694], [-2.007, 10.013, 7.044], [-6.008, 10.065, 7.076], [-2.031, 6.02, 7.109], [-5.988, 6.054, 7.115], [2.002, 6.023, 7.11], [1.992, 9.936, 7.127], [-1.945, 12.006, 8.447], [-2.05, 3.961, 8.459], [1.98, 4.025, 8.519], [-5.955, 8.092, 8.532], [-2.069, 8.057, 8.524], [2.012, 7.953, 8.648], [-3.936, 12.127, 9.824], [-0.098, 4.01, 9.913], [0.009, 11.942, 9.946], [-0.102, 7.962, 9.967], [-7.908, 8.074, 10.005], [-4.012, 8.116, 10.078], [-3.315, 14.049, 11.345], [-0.772, 5.954, 11.357], [-4.056, 5.934, 11.379], [-4.076, 10.324, 11.416], [0.105, 9.937, 11.424], [-0.064, 2.094, 11.452], [2.022, 5.588, 11.551], [-5.858, 11.678, 13.422], [0.163, 11.696, 13.424], [1.838, 9.116, 13.451], [-2.902, 11.693, 13.451], [-0.824, 3.694, 13.453], [-2.497, 6.376, 13.448], [-5.548, 6.368, 13.462], [-1.181, 9.063, 13.498], [-4.194, 9.021, 13.515], [0.524, 6.39, 13.525], [-7.196, 9.017, 13.551], [-4.56, 14.396, 13.546], [-2.384, 4.615, 14.486], [-1.394, 12.61, 14.467], [-4.408, 12.599, 14.529], [0.618, 4.594, 14.53], [-5.735, 9.922, 14.554], [-2.737, 9.949, 14.55], [-4.066, 7.249, 14.549], [-1.048, 7.295, 14.55], [0.277, 9.961, 14.57], [1.946, 7.327, 14.576], [-0.72, 1.938, 14.582], [-7.083, 7.262, 14.595], [-3.95, 5.485, 15.829], [-2.281, 2.836, 15.851], [-1.278, 10.846, 15.849], [0.725, 2.826, 15.866], [-4.294, 10.835, 15.863], [0.395, 8.181, 15.861], [-0.941, 5.499, 15.853], [-2.958, 13.504, 15.859], [-2.616, 8.155, 15.858], [2.063, 5.48, 15.879], [-5.619, 8.145, 15.874], [3.391, 8.172, 15.882], [-1.167, 9.063, 17.137], [0.506, 6.389, 17.138], [-5.843, 11.731, 17.135], [-4.17, 9.051, 17.142], [-2.501, 6.384, 17.124], [-0.83, 3.718, 17.133], [-7.177, 9.055, 17.152], [-5.51, 6.376, 17.131], [0.173, 11.735, 17.119], [1.842, 9.066, 17.144], [-4.51, 14.401, 17.146], [-2.834, 11.727, 17.128], [-1.046, 7.287, 18.237], [0.626, 4.613, 18.246], [-5.721, 9.961, 18.25], [-4.052, 7.277, 18.243], [-2.382, 4.614, 18.23], [-0.711, 1.951, 18.254], [-7.058, 7.279, 18.252], [-1.374, 12.627, 18.231], [0.293, 9.969, 18.243], [1.96, 7.29, 18.253], [-4.381, 12.624, 18.246], [-2.715, 9.959, 18.247], [-2.56, 8.192, 20.294], [-0.903, 5.52, 20.29], [0.784, 2.834, 20.29], [-5.582, 8.196, 20.296], [-3.896, 5.499, 20.293], [-2.234, 2.86, 20.29], [3.465, 8.204, 20.295], [-2.89, 13.508, 20.298], [-1.216, 10.866, 20.294], [0.45, 8.209, 20.293], [2.118, 5.5, 20.298], [-4.243, 10.848, 20.297], [-1.045, 7.293, 22.335], [0.626, 4.608, 22.331], [-5.722, 9.952, 22.348], [-4.055, 7.287, 22.339], [-2.378, 4.613, 22.34], [-0.706, 1.934, 22.339], [-7.057, 7.279, 22.34], [-1.372, 12.625, 22.357], [0.296, 9.959, 22.349], [1.964, 7.287, 22.329], [-4.381, 12.622, 22.351], [-2.714, 9.959, 22.352], [-1.164, 9.065, 23.453], [0.507, 6.386, 23.431], [-5.845, 11.724, 23.449], [-4.171, 9.059, 23.459], [-2.504, 6.395, 23.439], [-0.831, 3.708, 23.439], [-7.178, 9.051, 23.457], [-5.51, 6.384, 23.453], [0.176, 11.734, 23.46], [1.845, 9.057, 23.448], [-4.505, 14.396, 23.446], [-2.833, 11.729, 23.465]]}}, {"contact_face": "(0001)", "contact_strains_percent": [6.7, 2.7], "area_angstrom2": 80.4, "formula": "C36As45Ga40Si9Ti54", "electron_barrier_eV": 0.34, "hole_barrier_eV": 0.89, "interface_energy_J_per_m2": -0.7, "k_mesh": [6, 2, 1], "largest_force_eV_per_angstrom": 0.113, "relaxation_settled": true, "thickest_mixed_layer_angstrom": 0.0, "contact_atoms": 99, "contact_atoms_over_3.6_angstrom_from_the_semiconductors": 67, "structure_from_the_learned_potential": {"lattice_angstrom": [[4.01, 4.01, 0.0], [-12.029, 8.019, 0.0], [-6.126, 2.124, 39.834]], "species": ["Ti", "Ti", "Ti", "Ti", "Ti", "Ti", "Ti", "Ti", "Ti", "C", "C", "C", "C", "C", "C", "C", "C", "C", "Ti", "Ti", "Ti", "Ti", "Ti", "Ti", "Ti", "Ti", "Ti", "As", "As", "As", "As", "As", "Ga", "Ga", "Ga", "Ga", "Ga", "As", "As", "As", "As", "As", "Ga", "Ga", "Ga", "Ga", "Ga", "As", "As", "As", "As", "As", "Ga", "Ga", "Ga", "Ga", "Ga", "As", "As", "As", "As", "As", "Ga", "Ga", "Ga", "Ga", "Ga", "As", "As", "As", "As", "As", "Ga", "Ga", "Ga", "Ga", "Ga", "As", "As", "As", "As", "As", "Ga", "Ga", "Ga", "Ga", "Ga", "As", "As", "As", "As", "As", "Ga", "Ga", "Ga", "Ga", "Ga", "As", "As", "As", "As", "As", "Ga", "Ga", "Ga", "Ga", "Ga", "As", "As", "As", "As", "As", "Ti", "Ti", "Ti", "Ti", "Ti", "Ti", "Ti", "Ti", "Ti", "C", "C", "C", "C", "C", "C", "C", "C", "C", "Ti", "Ti", "Ti", "Ti", "Ti", "Ti", "Ti", "Ti", "Ti", "C", "C", "C", "C", "C", "C", "C", "C", "C", "Ti", "Ti", "Ti", "Ti", "Ti", "Ti", "Ti", "Ti", "Ti", "Si", "Si", "Si", "Si", "Si", "Si", "Si", "Si", "Si", "Ti", "Ti", "Ti", "Ti", "Ti", "Ti", "Ti", "Ti", "Ti", "C", "C", "C", "C", "C", "C", "C", "C", "C"], "cartesian_positions_angstrom": [[1.082, 1.413, -15.657], [-8.74, 7.217, -15.655], [1.979, 4.55, -15.656], [-1.163, 3.662, -15.651], [-0.267, 6.771, -15.648], [-7.827, 10.337, -15.651], [-5.601, 8.12, -15.646], [-6.481, 4.981, -15.644], [-3.381, 5.879, -15.635], [-4.273, 9.465, -14.445], [-0.696, 1.868, -14.433], [0.181, 5.008, -14.404], [-7.376, 8.558, -14.365], [-5.15, 6.317, -14.357], [2.412, 2.764, -14.349], [-2.908, 4.084, -14.317], [-2.048, 7.227, -14.305], [-10.494, 7.66, -14.302], [0.589, 3.203, -13.435], [-6.968, 6.744, -13.43], [-2.482, 2.269, -13.377], [-9.108, 9.036, -13.375], [-3.858, 7.701, -13.342], [-1.565, 5.481, -13.336], [3.779, 4.098, -13.328], [-6.04, 9.892, -13.319], [-4.633, 4.524, -13.31], [-7.987, 10.21, -11.397], [-8.066, 5.755, -11.384], [-0.006, 1.876, -11.38], [-0.072, 6.307, -11.363], [-3.916, 6.054, -11.364], [-6.004, 5.981, -9.966], [-2.016, 2.017, -9.944], [-10.026, 10.019, -9.938], [-6.024, 9.998, -9.909], [-2.011, 6.018, -9.847], [1.985, 4.014, -8.544], [-6.042, 7.984, -8.536], [-9.991, 8.011, -8.532], [-1.978, 3.995, -8.499], [-6.013, 4.026, -8.489], [-12.024, 8.022, -7.13], [-4.029, 8.019, -7.104], [-3.997, 4.015, -7.086], [-8.019, 8.009, -7.08], [0.016, 4.002, -7.078], [0.003, 1.991, -5.681], [-8.025, 6.005, -5.674], [-8.019, 10.031, -5.689], [0.003, 6.014, -5.676], [-4.008, 6.018, -5.678], [-6.015, 10.024, -4.253], [-2.005, 6.015, -4.253], [-6.015, 6.015, -4.253], [2.005, 2.005, -4.253], [-2.005, 2.005, -4.253], [-10.024, 8.019, -2.835], [-6.015, 4.01, -2.835], [-6.015, 8.019, -2.835], [2.005, 4.01, -2.835], [-2.005, 4.01, -2.835], [-4.01, 8.019, -1.418], [0.0, 4.01, -1.418], [-4.01, 4.01, -1.418], [-8.019, 8.019, -1.418], [0.0, 0.0, -1.418], [-8.019, 6.015, 0.0], [0.0, 6.015, 0.0], [-4.01, 6.015, 0.0], [-8.019, 10.024, 0.0], [0.0, 2.005, 0.0], [-2.005, 6.015, 1.418], [2.005, 2.005, 1.418], [-2.005, 2.005, 1.418], [-6.015, 6.015, 1.418], [-6.015, 10.024, 1.418], [-2.005, 8.019, 2.835], [2.005, 4.01, 2.835], [-2.005, 4.01, 2.835], [-6.015, 8.019, 2.835], [-10.024, 8.019, 2.835], [0.0, 4.01, 4.253], [-8.019, 8.019, 4.253], [0.0, 0.0, 4.253], [-4.01, 4.01, 4.253], [-4.01, 8.019, 4.253], [-0.008, 6.008, 5.673], [-8.032, 10.027, 5.68], [0.008, 2.005, 5.689], [-4.004, 6.015, 5.676], [-8.017, 6.017, 5.674], [-6.021, 10.043, 7.075], [-2.015, 2.005, 7.08], [-6.009, 6.03, 7.086], [-2.004, 5.996, 7.102], [2.007, 2.01, 7.131], [-5.999, 4.012, 8.484], [-6.024, 8.049, 8.496], [1.999, 4.041, 8.532], [-2.038, 3.982, 8.532], [-10.017, 7.999, 8.545], [-4.003, 8.018, 9.848], [-0.025, 4.003, 9.907], [-0.004, -0.0, 9.938], [-8.0, 8.009, 9.94], [-4.044, 4.028, 9.956], [-3.971, 6.109, 11.359], [-7.702, 5.95, 11.362], [-8.142, 10.012, 11.378], [-0.251, 5.976, 11.38], [0.194, 2.044, 11.394], [-5.518, 5.412, 13.3], [-0.147, 4.005, 13.314], [-9.949, 9.811, 13.32], [-4.559, 8.484, 13.328], [-2.336, 6.186, 13.334], [-7.771, 7.568, 13.366], [-1.006, 0.942, 13.369], [-3.3, 3.079, 13.426], [-6.841, 10.635, 13.432], [1.632, 3.561, 14.297], [-2.811, 7.998, 14.297], [-5.954, 7.137, 14.309], [-11.286, 8.449, 14.344], [-1.482, 2.67, 14.359], [-3.723, 4.896, 14.354], [-9.042, 6.216, 14.395], [-8.172, 9.348, 14.432], [-0.575, 5.769, 14.442], [-4.161, 6.665, 15.625], [-5.06, 3.566, 15.634], [-1.921, 4.445, 15.638], [0.297, 2.22, 15.643], [-7.279, 5.771, 15.638], [-6.378, 8.882, 15.643], [-9.499, 8.015, 15.646], [-8.629, 11.127, 15.648], [1.187, 5.314, 15.648], [-1.041, 0.874, 16.9], [-9.957, 9.787, 16.901], [-3.271, 3.102, 16.902], [-0.15, 3.988, 16.905], [-5.498, 5.332, 16.889], [-2.385, 6.223, 16.893], [-7.723, 7.551, 16.903], [-4.603, 8.442, 16.892], [-6.836, 10.675, 16.904], [1.63, 3.545, 17.963], [-11.29, 8.443, 17.958], [-0.599, 5.779, 17.955], [-1.493, 2.654, 17.957], [-2.826, 7.999, 17.951], [-3.716, 4.882, 17.952], [-9.064, 6.217, 17.956], [-5.944, 7.107, 17.954], [-8.168, 9.338, 17.958], [1.202, 5.345, 19.914], [0.315, 2.226, 19.916], [-5.035, 3.568, 19.91], [-1.916, 4.457, 19.911], [-7.26, 5.79, 19.912], [-4.142, 6.684, 19.911], [-9.486, 8.018, 19.915], [-6.372, 8.91, 19.914], [-8.592, 11.134, 19.917], [1.637, 3.545, 21.869], [-11.289, 8.449, 21.871], [-0.597, 5.774, 21.863], [-1.488, 2.651, 21.868], [-2.823, 8.005, 21.866], [-3.718, 4.884, 21.866], [-9.064, 6.219, 21.871], [-5.944, 7.11, 21.868], [-8.172, 9.337, 21.873], [-1.039, 0.872, 22.925], [-9.948, 9.778, 22.934], [-3.267, 3.102, 22.929], [-0.153, 3.993, 22.923], [-5.495, 5.326, 22.923], [-2.373, 6.216, 22.927], [-7.729, 7.56, 22.934], [-4.61, 8.449, 22.923], [-6.829, 10.675, 22.938]]}, "structure_relaxed_in_r2scan": {"lattice_angstrom": [[4.01, 4.01, 0.0], [-12.029, 8.019, 0.0], [-6.138, 2.133, 39.887]], "species": ["Ti", "Ti", "Ti", "Ti", "Ti", "Ti", "Ti", "Ti", "Ti", "C", "C", "C", "C", "C", "C", "C", "C", "C", "Ti", "Ti", "Ti", "Ti", "Ti", "Ti", "Ti", "Ti", "Ti", "As", "As", "As", "As", "As", "Ga", "Ga", "Ga", "Ga", "Ga", "As", "As", "As", "As", "As", "Ga", "Ga", "Ga", "Ga", "Ga", "As", "As", "As", "As", "As", "Ga", "Ga", "Ga", "Ga", "Ga", "As", "As", "As", "As", "As", "Ga", "Ga", "Ga", "Ga", "Ga", "As", "As", "As", "As", "As", "Ga", "Ga", "Ga", "Ga", "Ga", "As", "As", "As", "As", "As", "Ga", "Ga", "Ga", "Ga", "Ga", "As", "As", "As", "As", "As", "Ga", "Ga", "Ga", "Ga", "Ga", "As", "As", "As", "As", "As", "Ga", "Ga", "Ga", "Ga", "Ga", "As", "As", "As", "As", "As", "Ti", "Ti", "Ti", "Ti", "Ti", "Ti", "Ti", "Ti", "Ti", "C", "C", "C", "C", "C", "C", "C", "C", "C", "Ti", "Ti", "Ti", "Ti", "Ti", "Ti", "Ti", "Ti", "Ti", "C", "C", "C", "C", "C", "C", "C", "C", "C", "Ti", "Ti", "Ti", "Ti", "Ti", "Ti", "Ti", "Ti", "Ti", "Si", "Si", "Si", "Si", "Si", "Si", "Si", "Si", "Si", "Ti", "Ti", "Ti", "Ti", "Ti", "Ti", "Ti", "Ti", "Ti", "C", "C", "C", "C", "C", "C", "C", "C", "C"], "cartesian_positions_angstrom": [[1.089, 1.419, -15.642], [-8.722, 7.206, -15.648], [1.991, 4.547, -15.638], [-1.136, 3.656, -15.643], [-0.244, 6.78, -15.637], [-7.81, 10.34, -15.637], [-5.584, 8.124, -15.638], [-6.47, 4.978, -15.63], [-3.365, 5.877, -15.624], [-4.251, 9.47, -14.43], [-0.673, 1.879, -14.411], [0.202, 5.011, -14.389], [-7.374, 8.549, -14.349], [-5.131, 6.319, -14.351], [2.426, 2.748, -14.329], [-2.905, 4.08, -14.29], [-2.039, 7.211, -14.28], [-10.488, 7.648, -14.279], [0.601, 3.204, -13.413], [-6.952, 6.739, -13.415], [-2.453, 2.263, -13.353], [-9.097, 9.025, -13.354], [-3.861, 7.686, -13.337], [-1.543, 5.468, -13.333], [3.774, 4.089, -13.325], [-6.019, 9.869, -13.325], [-4.636, 4.526, -13.308], [-8.001, 10.244, -11.376], [-8.088, 5.754, -11.369], [-0.044, 1.899, -11.358], [-0.088, 6.33, -11.35], [-3.946, 6.065, -11.335], [-6.018, 5.99, -9.962], [-2.044, 2.018, -9.95], [-10.046, 10.024, -9.948], [-6.038, 10.004, -9.909], [-2.023, 6.019, -9.853], [1.968, 4.015, -8.532], [-6.057, 7.994, -8.518], [-10.004, 8.017, -8.519], [-1.989, 3.995, -8.491], [-6.023, 4.026, -8.479], [-12.037, 8.025, -7.13], [-4.037, 8.023, -7.101], [-4.006, 4.016, -7.084], [-8.03, 8.013, -7.071], [0.002, 4.001, -7.072], [0.001, 1.992, -5.672], [-8.027, 6.007, -5.665], [-8.022, 10.036, -5.68], [0.001, 6.017, -5.668], [-4.011, 6.022, -5.669], [-6.015, 10.024, -4.253], [-2.005, 6.015, -4.253], [-6.015, 6.015, -4.253], [2.005, 2.005, -4.253], [-2.005, 2.005, -4.253], [-10.024, 8.019, -2.835], [-6.015, 4.01, -2.835], [-6.015, 8.019, -2.835], [2.005, 4.01, -2.835], [-2.005, 4.01, -2.835], [-4.01, 8.019, -1.418], [0.0, 4.01, -1.418], [-4.01, 4.01, -1.418], [-8.019, 8.019, -1.418], [0.0, 0.0, -1.418], [-8.019, 6.015, 0.0], [0.0, 6.015, 0.0], [-4.01, 6.015, 0.0], [-8.019, 10.024, 0.0], [0.0, 2.005, 0.0], [-2.005, 6.015, 1.418], [2.005, 2.005, 1.418], [-2.005, 2.005, 1.418], [-6.015, 6.015, 1.418], [-6.015, 10.024, 1.418], [-2.005, 8.019, 2.835], [2.005, 4.01, 2.835], [-2.005, 4.01, 2.835], [-6.015, 8.019, 2.835], [-10.024, 8.019, 2.835], [0.0, 4.01, 4.253], [-8.019, 8.019, 4.253], [0.0, 0.0, 4.253], [-4.01, 4.01, 4.253], [-4.01, 8.019, 4.253], [-0.007, 6.007, 5.662], [-8.033, 10.026, 5.668], [0.012, 2.002, 5.677], [-4.003, 6.014, 5.665], [-8.017, 6.016, 5.665], [-6.024, 10.03, 7.065], [-2.01, 1.995, 7.067], [-6.007, 6.021, 7.078], [-2.002, 5.99, 7.094], [2.01, 1.998, 7.126], [-5.999, 4.004, 8.469], [-6.028, 8.039, 8.48], [2.003, 4.031, 8.512], [-2.032, 3.971, 8.508], [-10.019, 7.984, 8.526], [-4.004, 8.008, 9.842], [-0.022, 3.993, 9.895], [0.0, -0.018, 9.941], [-8.004, 7.98, 9.937], [-4.035, 4.013, 9.949], [-3.962, 6.084, 11.318], [-7.69, 5.932, 11.336], [-8.129, 9.977, 11.344], [-0.261, 5.952, 11.354], [0.217, 2.033, 11.361], [-5.509, 5.407, 13.287], [-0.164, 4.022, 13.305], [-9.956, 9.804, 13.307], [-4.567, 8.498, 13.313], [-2.347, 6.179, 13.318], [-7.772, 7.592, 13.332], [-1.012, 0.946, 13.336], [-3.294, 3.09, 13.397], [-6.832, 10.644, 13.394], [1.623, 3.563, 14.26], [-2.823, 8.003, 14.258], [-5.956, 7.137, 14.268], [-11.297, 8.458, 14.309], [-1.485, 2.668, 14.329], [-3.714, 4.91, 14.332], [-9.035, 6.234, 14.365], [-8.155, 9.368, 14.392], [-0.564, 5.79, 14.41], [-4.16, 6.676, 15.601], [-5.055, 3.572, 15.608], [-1.909, 4.458, 15.617], [0.304, 2.231, 15.616], [-7.264, 5.788, 15.614], [-6.378, 8.905, 15.621], [-9.497, 8.021, 15.617], [-8.616, 11.13, 15.62], [1.18, 5.328, 15.628], [-1.043, 0.874, 16.867], [-9.955, 9.794, 16.868], [-3.27, 3.111, 16.878], [-0.144, 3.999, 16.873], [-5.495, 5.34, 16.853], [-2.382, 6.23, 16.866], [-7.719, 7.56, 16.872], [-4.604, 8.452, 16.86], [-6.83, 10.686, 16.878], [1.648, 3.55, 17.933], [-11.29, 8.469, 17.918], [-0.599, 5.8, 17.93], [-1.492, 2.651, 17.914], [-2.833, 8.0, 17.913], [-3.699, 4.892, 17.914], [-9.039, 6.224, 17.923], [-5.938, 7.133, 17.92], [-8.179, 9.333, 17.922], [1.089, 5.236, 19.93], [0.233, 2.371, 19.936], [-5.099, 3.734, 19.927], [-1.768, 4.384, 19.927], [-7.094, 5.73, 19.932], [-4.283, 6.553, 19.933], [-9.628, 7.892, 19.93], [-6.437, 9.072, 19.93], [-8.425, 11.08, 19.936], [1.648, 3.55, 21.934], [-11.289, 8.469, 21.952], [-0.599, 5.797, 21.931], [-1.497, 2.657, 21.95], [-2.834, 8.0, 21.942], [-3.7, 4.888, 21.943], [-9.046, 6.23, 21.942], [-5.946, 7.139, 21.942], [-8.177, 9.337, 21.949], [-1.04, 0.878, 22.986], [-9.949, 9.786, 22.997], [-3.276, 3.106, 22.997], [-0.151, 4.004, 22.993], [-5.493, 5.337, 22.989], [-2.375, 6.223, 22.995], [-7.727, 7.565, 23.002], [-4.608, 8.46, 22.99], [-6.83, 10.682, 23.011]]}}], "notes_on_the_results": {"notes": ["in cells 1 and 2 the two interfaces together are rich in the semiconductor's anions, as the search could choose among a face's endings and add atoms; a real contact with fewer to draw on could have another barrier", "a negative interface energy may mean that the two crystals gain by reacting, or may come from where a free chemical potential was put in its range. The barrier is that of the arrangements found, and another search could give a different one", "the search could add or remove atoms at the chemical potentials given, as if from a reservoir, and the interface energy includes what that gained; had the two crystals been their only source, with pure elements left over, the same cells would give 1.51 J/m², or less if those elements reacted in turn", "the calculated gap is 0.2 to 0.4 eV narrower than the measured one"]}, "run_times": ["structure search with the learned potential PET-MAD, 3 runs (184 to 287 atoms): 1,295 to 1,896 s each on 16 vCPUs (AMD EPYC, Intel Xeon).", "r²SCAN relaxation in our DFT code (236 atoms): 192 s on 60 vCPUs (Intel Xeon).", "r²SCAN single point in our DFT code (236 atoms): 1,682 s on 60 vCPUs (Intel Xeon).", "r²SCAN relaxation in our DFT code (184 atoms): 199 s on 16 vCPUs (AMD EPYC).", "r²SCAN single point in our DFT code (184 atoms): 173 s on 60 vCPUs (Intel Xeon)."]}